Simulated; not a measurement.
{"title": "H• breaking the Ge–Si dimer bond of (*Ge)(*Si)(*SiH)GeH, from the Ge side, on Si₀.₅Ge₀.₅(100)-(2×1), with one H on each dimer atom, at site 5", "sort": "a radical's attack on a dimer bond", "process": "chemical etching, by neutral molecules or atoms in a vacuum, with no ions, light or solvent", "equation": "(*Ge)(*Si)(*SiH)GeH + H(g) → (*Ge)(*Si)GeH₂ + *SiH•", "notation": "A star marks an atom that is bound to the rest of the solid, a dot a dangling bond, and (g) one molecule or atom in the gas.", "surface": "Si₀.₅Ge₀.₅(100)-(2×1), with one H on each dimer atom.", "molecules": ["H, hydrogen atom"], "series": [{"series": "A radical breaks one of a surface atom's bonds (the etchant: H; the surface: Si₀.₅Ge₀.₅(100)-(2×1), with one H on each dimer atom; the site: 5; the atom's end groups: H; the atom's bonds to the solid: 3; the atom that the radical attacks: the reacting one; the kind of bond: one to the solid)", "what_changes": "the bond", "here": "to *SiH (a dimer bond)"}, {"series": "A radical breaks one of a surface atom's bonds (the etchant: H; the atom's end groups: H; the atom's bonds to the solid: 3; the atom that the radical attacks: the reacting one; the kind of bond: one to the solid)", "what_changes": "the surface and its site, and where an atom has unlike bonds the one that breaks", "here": "Si₀.₅Ge₀.₅(100)-(2×1), with one H on each dimer atom; site 5; (*Ge)(*Si)(*SiH)GeH; bond to *SiH (a dimer bond)"}, {"series": "A radical breaks one of a surface atom's bonds (the etchant: H; the surface: Si₀.₅Ge₀.₅(100)-(2×1), with one H on each dimer atom; the site: 5; the atom's end groups at first: H; the atom that the radical attacks: the reacting one; the kind of bond: one to the solid; the earlier steps' gas: H₂)", "what_changes": "the number of earlier steps on that atom, and where an atom has unlike bonds the one that breaks", "here": "0, (*Ge)(*Si)(*SiH)GeH, bond to *SiH (a dimer bond)"}], "method": {"slab": "The slab was cut from the bulk crystal, with 7 atomic layers and an H-capped back. The lowest 2 layers and their H are held. For this record DFT relaxed all but the 32 held atoms of the slab's 80 (Ge₂₈Si₂₈H₂₄), in a periodic cell of 11.07 by 11.07 Å at 90° (1.22 nm²) that is 25 Å high. The cell's sides and the held atoms' places were set beforehand, with our DFT code, another plane-wave PAW code.", "dft": "Plane-wave PAW DFT in VASP 6.6.1, with a cutoff of 500 eV, a 2×2 mesh of k-points shifted from Γ by 0.5 and 0.5 of a step, Gaussian smearing of 0.01 eV and a dipole correction. Each gas is one molecule in a box, at the same cutoff. The PAW datasets are VASP's Ge_GW, Ge_d, H_GW and Si, whose projectors are applied in real space on slabs. Of an element's two, the one with the d shell as valence is for its atoms in the bonds that the search named, those that leave, those bound to N, O or F before the step, and a gas's. Structures were converged on r²SCAN+rVV10's own forces, to 0.03 eV/Å unless a doubt says otherwise, by our optimiser, in which a learned potential only chooses the next point. Each energy is then a single point from a fresh start, with its total moment held at a whole number. Where a closed shell on a slab had orbitals that polarise easily, or a narrow gap, a start with opposed moments was tried too, and a triplet if that won, if the gap was narrow or, in r²SCAN+rVV10, if one atom had filled and empty levels close together. A molecule with a small gap was tried at other total moments. Other methods began from r²SCAN+rVV10's moments, and on a slab kept an open shell's total. The lowest state is given, and that search can miss a lower one. The values in HSE06-D3(BJ), rev-vdW-DF2 and RPBE are such single points on r²SCAN+rVV10's structures, and not those methods' own minima or saddles. RPBE has no dispersion term, so can put a state that dispersion binds, as it does a large adsorbed molecule, far too high. Short launches in RPBE start each run, seed its spins, and print the charges of r²SCAN+rVV10's orbitals, which they then hold still. Their energies and forces, of which VASP can warn, aren't used. HSE06's exact exchange is on VASP's coarser grid (PRECFOCK = Fast), which by an estimate puts about 1% of such cases off by 0.02 to 0.05 eV, or over 10% of a small value.", "search": "Paths were searched with the potential PET-MAD (PET-MAD-S 1.6, learned from r²SCAN without spin), with D3(BJ) added. From 1 choice of reacting atoms it relaxed 80 poses with the bonds half made, tried to climb from 5 of them to saddles, and drove the bonds from 26 other starts, and found 3 paths, repeats included. The lowest paths, if any, were then tried in DFT. A lower path, or another reaction altogether, may exist. Any barrier between the gas and the path's start wasn't searched for in DFT. Beside those counts, a second search from 25 new starts, with another learned potential, offered DFT no further path. Paths that begin after some other reaction were refused. That was so for 3 of the first search's tries, so another reaction may come first. The lowest product was also sought by a second search, from new starts. Products with no other broken bond were also sought from every side of the bond. The searches for paths gave DFT none of this step. In a further try DFT led the etchant to the bond along 5 open lines, which PET-MAD had helped to choose. On a line, one of the etchant's atoms was held near points 0.2 Å apart while the rest relaxed roughly, and was then let go. Saddles were sought freely from the humps of any line that ended as asked. Of 5 starts, 1 gave the step's new bonds with no other change, and 4 took the etchant to another atom or bond. The path that is given came from that try.", "clusters": "A value “on a cluster” is the slab's in HSE06-D3(BJ), plus the named method's less HSE06-D3(BJ)'s on H15Ge3Si6, which is cut from each structure around the reacting atoms, with H on its 12 cut bonds. A gas is its own cluster. Those runs are PySCF's, all-electron and scalar-relativistic (X2C), with density fitting and no counterpoise correction. The functionals are in x2c-TZVPPall with added diffuse functions, and the VV10 and rVV10 terms are evaluated on densities that were converged without them. Whatever the cluster leaves out, such as most of a molecule's binding by dispersion, stays the hybrid's. As a test of the cut, the change from r²SCAN+rVV10 to HSE06-D3(BJ) in the reaction energy differs by 0.04 eV between cluster and slab, or 3% of that value. In six steps of deposition, ωB97M-V's values on a cluster lay a mean 0.07 eV (6%) from its values on the whole slab in our DFT code, mostly binding more, and 0.19 eV (25%) for one adsorption.", "zero_point_terms": "They are harmonic, from the vibrations of 9 atoms at and around the reacting bonds, with all the others held. DFT's are from central differences of 0.03 Å, which soften the turning of an X–H, so that a free H₂'s or HF's reads up to about 200i cm⁻¹. "}, "known_errors": ["For five abstractions of H from silanes and germane by H or Br atoms in the gas, whose measured activation energies are 0.03 to 0.22 eV, r²SCAN+rVV10 and HSE06-D3(BJ) gave no barrier, and CCSD(T) on r²SCAN+rVV10's paths was 67% too low, so all missed our mark. The highest step of one atom's removal didn't predict the measured activation energies of eight whole etches of Si and SiO₂, and missed our mark. Three of those, all by halogens or their atoms, had a stage for which no path to a stable product was found, and the other five were off by 0.8 eV on average (about 80%). These checks, and any counts of repeated searches, are from calculations in our DFT code, another code. The quickest 26 of 28 steps that were searched afresh in both codes had the same sort of outcome, though in one a search found only a part of the path. Their r²SCAN+rVV10 barriers and other energies differed by a mean 0.018 eV (under 2%), and by at most 0.05 eV but for two reaction energies (0.13 and 0.28 eV), whose searches probably found different products. The other 2 weren't compared.", "In a random 44 steps with a whole barrier, a harder search from another seed moved that by a mean 0.04 eV (3%), and lowered no highest saddle by over 0.05 eV, but in two it found only a barrier 0.3 or 0.5 eV (5 or 48%) higher. Of eight with a partial or stray path, it lowered one by 1.05 eV (75% of those barriers' mean). Of 11 with no barrier, it gave a saddle in one. ", "Energies are electronic ones, extrapolated to no smearing, with no zero-point, thermal or entropy terms and no spin–orbit coupling. They hold for this slab and coverage, and the slab's size wasn't varied for this case."], "doubts": ["Semilocal DFT spreads an unpaired electron too widely, which usually lowers a radical's barriers, and can remove them.", "The alloy is one random arrangement, with each layer half Ge and every dimer Si–Ge, whereas Ge gathers at a real face."], "reacting_bonds": {"mechanism_searched": "The radical binds to the reacting Ge atom, and the bond parts. An attack on the bond's other atom is another step.", "site_and_mechanism": "directly", "bonds_to_form": ["Ge54–H81"], "bonds_to_break": ["Ge54–Si55"]}, "outcome": "No barrier was found along this path. DFT followed it to the reacted state. It starts 0.09 eV below the reactants apart, with the gas's nearest atom 2.6 Å from one of the surface's. The etchant was led in along one line, and was let go 1.9 Å from the atom at which it was aimed. From any point to a later one the energy rose by no more than 0.01 eV. A free etchant may well be drawn to another atom first.", "values": [{"quantity": "barrier from the path's start to its end", "definition": "No saddle was found, in r²SCAN+rVV10. The other methods didn't test that.", "eV": {"r²SCAN+rVV10": 0.0}}, {"quantity": "reaction energy", "definition": "The energy of the path's end less that of the reactants apart. It's negative where the step releases energy. The product is the minimum in which this path ends, and may not be the lowest.", "eV": {"r²SCAN+rVV10": -1.2, "HSE06-D3(BJ)": -1.14, "rev-vdW-DF2": -1.26, "RPBE": -1.02, "ωB97M-V on a cluster": -1.15}, "agreement": "The slab's 3 methods with dispersion agree on the sign, and span 0.12 eV, or 10% of r²SCAN+rVV10's value. RPBE, without dispersion, has the same sign as r²SCAN+rVV10.", "zero_point_term_to_add_eV": {"r²SCAN+rVV10": 0.16}}], "notes": ["A separate search over sites and conformers found no product of this equation alone that lies more than 0.05 eV below this path's."], "states": {"about": "All of these are r²SCAN+rVV10's, unless a key names another method. An atom's number is its place in the cell, and a bonded neighbour is any atom within about 1.3 times the sum of the covalent radii, which at a saddle can be a mere contact. Energies count from the surface before the step, with any arriving gas far away. Stiff vibrations are the harmonic ones above 1300 cm⁻¹, of the atoms around the reacting bonds alone. An atom's moment is that within its Voronoi cell. A slab's gap and edges are those of the whole thin slab at its k-points, surface states and underside included, so they aren't the material's own. Those points omit Γ, so they can overstate even the slab's gap, and serve only to compare states. The dipole is the whole cell's, and is positive where its positive end is on top. Bader's charges are left out where their basins were doubtful, and on a slab with covalent bonds between like atoms, where their signs can mislead. Hirshfeld's are on another scale, and are usually several times smaller. ", "in_order": [{"state": "the surface before the step", "is": "a minimum", "lengths_Å": {"Ge54–Si55": 2.46}, "stiff_vibrations_per_cm": [2058, 2155], "bonded_neighbours_Å": {"Ge54": "H78 1.54, Si43 2.40, Si55 2.46, Ge46 2.44", "Si55": "H79 1.49, Si47 2.35, Si48 2.36, Ge54 2.46"}, "hirshfeld_charges_e": {"Ge54": 0.06, "Si55": 0.07}, "gap_eV": {"r²SCAN+rVV10": 1.68, "HSE06-D3(BJ)": 2.07}, "band_edges_from_the_vacuum_eV": {"r²SCAN+rVV10": {"highest_filled": -5.06, "lowest_empty": -3.38}, "HSE06-D3(BJ)": {"highest_filled": -5.26, "lowest_empty": -3.19}}, "dipole_e_Å": 0.01}, {"state": "the arriving gas", "is": "an atom of H", "bonded_neighbours_Å": {"H81": "none"}, "hirshfeld_charges_e": {"H81": 0.0}, "moments_muB": {"molecule": 1.0, "H81": 1.0}}, {"state": "the path's start", "is": "no minimum, but the outer end of the line along which the etchant was led", "energy_eV": -0.09, "lengths_Å": {"Ge54–H81": 3.62, "Ge54–Si55": 2.46}}, {"state": "the path's end", "is": "a minimum", "energy_eV": -1.2, "lengths_Å": {"Ge54–H81": 1.54, "Ge54–Si55": 4.13}, "stiff_vibrations_per_cm": [2060, 2093, 2173], "bonded_neighbours_Å": {"Ge54": "H78 1.53, H81 1.54, Si43 2.39, Ge46 2.43", "Si55": "H79 1.49, Si47 2.31, Si48 2.32", "H81": "Ge54 1.54"}, "hirshfeld_charges_e": {"Ge54": 0.1, "Si55": 0.08, "H81": -0.06}, "moments_muB": {"cell": 1.0, "Si55": 0.65}, "gap_eV": {"r²SCAN+rVV10": 1.23, "HSE06-D3(BJ)": 1.59}, "dipole_e_Å": 0.01}]}, "structures": {"about": "Positions in Å of the reacting groups and the atoms that hold them, with the vacuum along +z. The minima and saddles are r²SCAN+rVV10's. The slab is periodic in its plane, so two bonded atoms may be printed a cell apart.", "the path's start": "Si43 4.09 9.78 13.84; Ge46 1.29 6.97 13.94; Si47 -1.28 9.60 13.92; Si48 1.46 12.35 13.83; Ge54 2.27 8.87 15.11; Si55 0.51 10.59 15.08; H78 2.66 8.55 16.56; H79 0.17 10.99 16.47; H81 3.20 6.11 17.26", "the path's end": "Si43 4.13 9.74 13.85; Ge46 1.32 6.94 13.94; Si47 -1.34 9.63 13.94; Si48 1.43 12.40 13.85; Ge54 2.87 8.27 15.25; Si55 -0.07 11.17 15.12; H78 2.14 9.04 16.37; H79 0.36 10.82 16.50; H81 3.86 7.31 15.93"}, "run_times": ["search for the step's paths with the learned potential PET-MAD and D3(BJ), 2 runs (81 atoms): 206 to 2,408 s each on 16 vCPUs (AMD EPYC).", "starts for a second search with the learned potential PET-MAD and D3(BJ), 2 runs (81 atoms): 115 to 136 s each on 8 vCPUs (AMD EPYC).", "searches for saddles and their ends with a learned potential, and not DFT, 2 runs (81 atoms): 32 to 82 s each on one shared H100.", "search for the lowest product with the learned potential PET-MAD and D3(BJ), 2 runs (81 atoms): 121 to 230 s each on 16 vCPUs (AMD EPYC, Intel Xeon).", "search for open lines to the bond with the learned potential PET-MAD and D3(BJ) (81 atoms): 177 s on 16 vCPUs (Intel Xeon).", "first guesses at the step's saddles with the learned potential PET-MAD and D3(BJ) (81 atoms): 98 s on 16 vCPUs (Intel Xeon).", "relaxations with a learned potential, and not DFT (81 atoms): 19 s on one shared H100.", "checks of the proposed structures with the learned potential PET-MAD and D3(BJ) (81 atoms): 15 s on 8 vCPUs (AMD EPYC).", "search for an intact product with the learned potential PET-MAD and D3(BJ) (81 atoms): 538 s on 16 vCPUs (AMD EPYC).", "single points of a molecule or a capped cluster in HSE06-D3(BJ), ωB97M-V, r²SCAN+rVV10, in a triple-zeta basis, in PySCF, 2 runs (23 to 24 atoms): 232 to 682 s each on 16 vCPUs (AMD EPYC).", "single points of a molecule or a capped cluster in HSE06-D3(BJ), ωB97M-V, r²SCAN+rVV10, in a triple-zeta basis, in PySCF (1 atoms): 7 s on 8 vCPUs (Intel Xeon)."]}